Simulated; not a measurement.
{"formula": "Sr2LaMoO6", "space_group": "P2_1/c", "property": "band gap and magnetic moments under pressure", "method": {"name": "r²SCAN+U (U = 2.7 eV on Mo), from cells of slightly less and more volume with the shape and atoms relaxed, at 0 K", "program": "dft", "known_error": "In our tests of r²SCAN on nine mostly stiff crystals without moments, the gap's dE/d ln V was on average 1.0 eV from the measured one and its dE/dP 7 meV per GPa, though a soft crystal's error per GPa can be many times that, and those tests say nothing of a magnet's slopes."}, "notes": ["The remaining notes are on the crystal's structure and ground state.", "The gap in r²SCAN+U may be too narrow, but a U on Mo or W can also open a gap in a crystal that is really a metal.", "r²SCAN+U can choose the wrong magnetic order, or give one to a crystal that really has none.", "A U can give moments to a compound with one d electron that really has none, as it does the metal SrVO₃, and VO₂, whose ions really pair."], "caution": "Some of these results are doubtful; see the notes after them.", "structure": {"cell": {"a": 5.903, "b": 6.074, "c": 10.156, "beta": 125.03}, "sites": [["Sr", "4e", 0.2688, 0.0461, 0.749], ["La", "2a", 0, 0, 0], ["Mo", "2d", 0.5, 0, 0.5], ["O", "4e", 0.1809, 0.0362, 0.2827], ["O", "4e", 0.281, 0.6928, 0.0503], ["O", "4e", 0.3756, 0.2311, 0.0623]], "relaxed_in": "r²SCAN+U (U = 2.7 eV on Mo)", "starting_structure": "a calculated one from the Alexandria database"}, "values": {"gap_slope_with_pressure_meV_per_GPa": -7.3, "gap_slope_with_log_volume_eV": 0.94, "least_direct_gap_slope_with_log_volume_eV": 0.59, "log_moment_slope_with_log_volume": 0.42, "hydrostatic_bulk_modulus_GPa": 129}, "ground_state": {"method": "r²SCAN+U", "program": "dft", "energy_above_hull_meV_per_atom": 47, "band_gap_eV": 1.21, "magnetic_order": "antiferromagnetic"}, "notes_on_the_results": {"notes": ["With 2% less and more volume (steps of 0.02 in ln V), and the shape and atoms relaxed, in the same magnetic order, the pressure changes by +2.69 and −2.45 GPa, which is a bulk modulus of 129 GPa. Each 1% of volume changes a by 0.35%, b by 0.27% and c by 0.35%, and the angles too.", "The r²SCAN+U gap changes by −17 meV when squeezed and by +21 meV when stretched, so dE/d ln V is 0.94 eV and dE/dP is −7.3 meV per GPa.", "The least direct gap changes by −9 meV when squeezed and by +15 meV when stretched, so its dE/d ln V is 0.59 eV and its dE/dP is −4.6 meV per GPa. The two sides differ, so that slope is rough.", "The integral of the spin density's size, which is 0.12 μB per atom, changes by −0.88% when squeezed and by +0.80% when stretched, so d ln m/d ln V is 0.42.", "A slope of under 1 eV in the volume is within the method's error, so even its sign is unsure."]}, "run_times": {"this_property": ["r²SCAN+U relaxation in a fixed cell, 11 runs (40 atoms, 75 k-points, spin-polarised): from 90 s (2 steps) to 3.8 min (6 steps) on 16 vCPUs, summing to 30 min.", "r²SCAN+U single point with band energies, 3 runs (40 atoms, 75 k-points, bands at 56 k-points, spin-polarised): 94 s to 2.2 min each on 16 vCPUs (AMD EPYC), summing to 5.4 min.", "Together these used 9.5 vCPU-hours."]}}